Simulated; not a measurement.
{"formula": "CaIrSi", "space_group": "P4/nmm", "property": "electric field gradients and quadrupole couplings", "method": {"name": "r²SCAN", "program": "dft", "known_error": "These runs use's own PAW data, which differ from the ground state's."}, "notes": ["The gradients are for atoms at rest. Vzz is the tensor's principal value of largest size. A coupling is the size of eQVzz/h, for the isotope's tabulated quadrupole moment Q (Stone, IAEA, INDC(NDS)-0833, 2021).", "Spin–orbit coupling is left out, which can move the gradients at and beside Ir. In our tests it moved some heavy elements' by next to nothing, and Bi's in Bi₂Se₃ by over half."], "caution": "Some of these results are doubtful; see the notes after them.", "structure": {"origin_choice": 2, "cell": {"a": 4.11, "c": 6.986}, "sites": [["Ca", "2c", 0.25, 0.25, 0.3305], ["Ir", "2a", 0.75, 0.25, 0], ["Si", "2c", 0.25, 0.25, 0.8161]], "relaxed_in": "r²SCAN", "starting_structure": "a calculated one from the Alexandria database"}, "values": {"sites": {"Ca": {"Vzz_1e21_V_per_m2": -1.14, "asymmetry": 0.0, "isotope": "43Ca", "quadrupole_coupling_size_MHz": 1.13, "highest_NQR_line_MHz": 0.242}, "Ir": {"Vzz_1e21_V_per_m2": 7.12, "asymmetry": 0.0, "Vzz_axis": "along c", "isotope": "191Ir", "quadrupole_coupling_size_MHz": 140, "highest_NQR_line_MHz": 70.2}, "Si": {"Vzz_1e21_V_per_m2": -0.51, "asymmetry": 0.0}}}, "ground_state": {"method": "r²SCAN", "program": "dft", "energy_above_hull_meV_per_atom": 34, "magnetic_order": "none"}, "notes_on_the_results": {"notes": ["By Löwdin's projections in the DFT code, Ir's d orbitals hold 8.12 electrons, and dxy + dx²−y² − (dxz + dyz)/2 − dz² is −0.20, with z along the axis of Vzz. These counts move charge from anions to cations, so they compare only between sites with like neighbours, and to about 0.03 electron. A positive imbalance makes Vzz more positive, but uneven p orbitals, which aren't counted, often outweigh it.", "The gradient at Ir is less sure than the known error says.", "At Ca and Si, a coarser mesh of k-points may change the gradient by up to a quarter, or by 0.04 × 10²¹ V/m² where it is small."]}, "run_times": {"this_property": ["r²SCAN single point with electric field gradients (6 atoms, 3,136 k-points): 25 s on 4 vCPUs (Intel Xeon).", "r²SCAN single point with electric field gradients on a coarser k-mesh as a check (6 atoms, 1,536 k-points): 16 s on 4 vCPUs (Intel Xeon).", "r²SCAN single point (6 atoms, 720 k-points): 10 s on 4 vCPUs (AMD EPYC).", "Together these used 3.4 vCPU-minutes."]}}